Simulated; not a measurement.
{"fragment": "Ru(PhEt)(chd)", "formula": "RuC14H18", "covered_by": "NH*, 10 in the cell, or 5.9 a nm²", "abbreviations": {"PhEt": "ethylbenzene, C8H10", "chd": "1,3-cyclohexadiene, C6H8"}, "face": "Ru(10-15)", "about": "Part of a network of reactions for the thermal atomic layer deposition of Ru on itself. The slab was cut from the crystal at rev-vdW-DF2's lattice (a = 2.711, c = 4.276 Å), and is 7.2 Å thick, with its lowest 50% of atoms held. It has narrow (0001) terraces, between steps of both close-packed sorts. In rev-vdW-DF2's tests of this slab with Cl, CO and an adatom, a finer k-mesh than the energies' moved an energy of adsorption by up to 0.01 eV (0.6%), a wider cell (where the site was the same) by 0.01 eV (0.6%), and more held layers by 0.13 eV (7.0%), where the percentages are of those energies' mean size.", "method": "Plane-wave PAW DFT in our DFT code. rev-vdW-DF2 made the structures and vibrations, from starts that learned potentials proposed, and r²SCAN+rVV10, optB88-vdW and RPBE are single points on those structures. optB88-vdW is close kin to rev-vdW-DF2, so their agreement shows little. RPBE has no dispersion, so it binds large fragments too weakly, to the slab and to each other. A star marks what is adsorbed. Energies are electronic, with no zero-point energy unless they say so. PET-MAD ran with D3 dispersion. The slab is Ru100, with its lowest 50 atoms held, in a cell of 1.69 nm² by 25 Å, with a dipole correction. Its k-mesh is 2×2 shifted for structures and 2×2 shifted for energies, which are extrapolated from a Gaussian smearing of 0.2 eV. Each energy had a search for lower electronic states. rev-vdW-DF2's also tested for a magnet, and the other methods have spin only where it found one. In a bond or a structure the slab's atoms are marked (s) and the layer's (l), and z is from the slab's highest atom under the layer alone. Atoms count as bonded within 1.22 times the sum of their covalent radii plus 0.1 Å, and hollows of different stacking aren't told apart. Wavenumbers are with the slab held still, so by the reduced mass the stretch of a bond to one of its atoms is too low, by up to about half where that atom is much the lighter. The layer is held still too, so the stretch of a heavy atom's bond to one of its light atoms can be several times too low. The layer's copies are spectators, and whatever the equation names is added to them. Every structure has that same count, which stay whole on the slab but are arranged anew, and its energy is taken against the layer alone, as its own search arranged it, which needn't be the lowest way. What is added can squeeze the spectators into the rest of a small cell, which can cost more than on a wide face at this coverage. Only a metal atom that is added, bare or in a complex, may bond to spectators, and not if one of its ligands is their like. Any other bond to one counts as another species, and so as another step. Whether such a layer would form, or last at a process's temperature, isn't tested here.", "the_layer_alone_in_rev-vdW-DF2": {"copies_by_their_bonds": {"N to 3 Ru": 8, "N to 4 Ru": 2}}, "known_errors": ["Against 9 binding energies of H, O and small molecules on Ru, Rh and Ir, derived from measurements, the mean absolute error was 0.33 eV (29% of the mean size) in rev-vdW-DF2, 0.49 (43%) in r²SCAN+rVV10, 0.33 (29%) in optB88-vdW and 0.29 (25%) in RPBE. In rev-vdW-DF2, all of them were too strong. RPBE's error is mostly that of NH₃ and two alkanes, which it binds too weakly or not at all. In rev-vdW-DF2, 7 differences between them of over 0.2 eV (0.61 on average) were 25% off, and 100% had the right sign. So rev-vdW-DF2 missed our pass mark (0.2 eV and 25%, with differences under 50% off and 85% right in sign). Trends between faces are barely tested. No measured case had a halogen, a precursor or a large ligand, or was on Mo or a compound.", "In all 26 whole reactions that were checked against tabulated enthalpies (of metal halides, carbonyls and RuO₄), all four methods put the way from the gaseous precursor to the film too far uphill, by a mean 1.6 to 1.9 eV a molecule (47% to 57% of the mean size). Their spread doesn't show this error, and how it's shared among the steps is unknown.", "That check is of clean faces. Among spectators only two values were checked, water's binding among O on Ru and CO's barrier to burning among O on Rh (with 0.44 of a layer, against the measured 0.5), and the mean absolute error was 0.18 eV (20% of the mean size) in rev-vdW-DF2, 0.33 (37%) in r²SCAN+rVV10, 0.18 (21%) in optB88-vdW and 0.27 (30%) in RPBE. These are too few for a pass.", "A lower arrangement may exist. A fragment that is no step's reactant has seldom had such a start.", "Of 161 random states and tops on covered faces, a search twice as long from another seed found one lower by over 0.1 eV for 29 (18%), by 1.12 eV at most, and only a higher one for 25. It found one for 1 of the 2 that had none.", "In 14 random cases with no spin in the narrower cells, VASP's r²SCAN+rVV10 gave the saddles' heights over their two ends within 0.008 eV of this program's on average (1.0% of their mean size), and 0.04 eV at worst."], "search": "The learned potential PET-MAD relaxed 56 starts, and then 64 changes to the lowest. The starts brought the free molecule down onto the layer or into a hole in it, or took its poses from the clean face, so a lower form may lie behind a barrier. One more had DFT's state on the clean face, held while the spectators settled. Some were set aside, as it broke up (9 starts); two spectators came within bonding distance (1 start). Another learned potential relaxed the lowest again. DFT relaxed 7 of the proposed structures. The given state is from one that was taken from the path of a step.", "reaction": "Ru(PhEt)(chd)(g) → Ru(PhEt)(chd)*", "its_energy_eV": {"covered": {"rev-vdW-DF2": -2.92, "r²SCAN+rVV10": -3.41, "optB88-vdW": -2.87, "RPBE": 0.67, "range": "4.08 eV, 165% of their mean size (0.54 eV without RPBE)", "signs": "differ, but only by RPBE's"}, "clean": {"rev-vdW-DF2": -5.54, "r²SCAN+rVV10": -6.22, "optB88-vdW": -5.38, "RPBE": -2.42}}, "rise_from_the_clean_face_eV": {"rev-vdW-DF2": 2.62, "r²SCAN+rVV10": 2.81, "optB88-vdW": 2.51, "RPBE": 3.09, "range": "0.58 eV, 21% of their mean size (0.30 eV without RPBE)", "signs": "agree"}, "entrance": "PET-MAD pressed the molecule through the layer onto the slab and lifted it off in several ways, and DFT relaxed only the highest point of the lowest one or two, with the height of its centre held and springs that keep its bonds from stretching far, which can raise it. A point whose layer then moved by over 0.8 Å is passed over, so the easiest way in may be lower. It lay 3.4 Å from the slab, and at -0.31 eV against the free molecule in rev-vdW-DF2. So no clear barrier over the gas was seen, but the potential may hide one further in.", "in_rev-vdW-DF2": {"bonded": "Ru to 5 Ru; C to 1 Ru (×8); C to 2 Ru", "bonded_on_the_clean_face": "Ru to 5 Ru; C to 1 Ru (×8); C to 2 Ru", "bonds_to_the_slab_Å": {"Ru1–Ru(s)": [2.51, 2.52, 2.65, 2.66, 2.72], "C9–Ru(s)": [2.17], "C10–Ru(s)": [2.39], "C12–Ru(s)": [2.17], "C14–Ru(s)": [2.23], "C16–Ru(s)": [2.17], "C18–Ru(s)": [2.25], "C20–Ru(s)": [2.43, 2.51], "C22–Ru(s)": [2.23], "C32–Ru(s)": [2.2]}, "own_bonds_Å": {"C2–C6": 1.53, "C6–C9": 1.51, "C9–C10": 1.44, "C10–C12": 1.45, "C12–C14": 1.42, "C14–C16": 1.48, "Ru1–H17": 1.96, "C16–H17": 1.15, "C9–C18": 1.43, "C16–C18": 1.49, "C20–C22": 1.43, "Ru1–C24": 2.14, "C22–C24": 1.47, "C24–C26": 1.53, "C26–C29": 1.54, "C20–C32": 1.45, "C29–C32": 1.53}, "bader_charge_e": -0.81, "bader_charges_e": {"Ru1": 0.21, "C2": 0.01, "C6": 0.06, "C9": -0.08, "C10": -0.11, "C12": -0.11, "C14": -0.1, "C16": -0.14, "C18": -0.11, "C20": -0.12, "C22": -0.12, "C24": -0.15, "C26": 0.04, "C29": 0.03, "C32": -0.13}, "work_function_eV": {"the_layer_alone": 3.76, "with_it": 3.44}, "wavenumbers_cm-1": "70 82 91 101 111 124 131 145 169 171 184 199 207 258 265 266 306 333 350 383 391 413 442 482 519 524 527 545 561 606 705 713 746 762 768 805 807 816 822 846 865 871 877 891 912 923 945 956 976 1019 1031 1035 1050 1052 1080 1087 1124 1137 1158 1161 1188 1222 1234 1256 1268 1289 1294 1296 1330 1341 1352 1358 1367 1392 1405 1408 1422 1433 1433 1441 1452 2411 2846 2861 2883 2906 2922 2925 2947 2958 2975 2976 2992 3029 3032 3036 3076 3076 3079", "to_the_nearest_spectators_Å": ["H13–H(l) 2.39", "H5–H(l) 2.45", "C29–H(l) 2.59"], "structure_Å": "Ru1 0.00 0.00 0.59; C2 -4.11 -5.84 2.85; H3 -3.87 -6.77 3.38; H4 -5.05 -5.46 3.27; H5 -4.28 -6.07 1.78; C6 -2.97 -4.83 3.00; H7 -2.89 -4.53 4.07; H8 -2.02 -5.30 2.73; C9 -3.11 -3.56 2.19; C10 -4.38 -2.90 2.01; H11 -5.29 -3.47 2.19; C12 -4.46 -1.46 2.10; H13 -5.33 -0.99 2.57; C14 -3.30 -0.69 1.81; H15 -3.27 0.37 2.09; C16 -2.02 -1.36 1.46; H17 -1.13 -0.83 1.96; C18 -1.98 -2.81 1.75; H19 -0.99 -3.25 1.93; C20 1.15 3.27 1.89; H21 1.95 4.00 1.98; C22 1.51 1.89 2.02; H23 2.57 1.67 2.19; C24 0.51 0.90 2.46; H25 0.95 0.10 3.07; C26 -0.69 1.57 3.15; H27 -0.35 2.00 4.11; H28 -1.47 0.83 3.40; C29 -1.28 2.69 2.28; H30 -1.68 2.24 1.35; H31 -2.13 3.17 2.80; C32 -0.22 3.74 1.96; H33 -0.34 4.68 2.52; Ru(s) -0.68 1.00 -1.62; Ru(s) 0.66 -1.38 -1.58; Ru(s) -1.97 -1.23 -0.70; Ru(s) 1.26 2.02 -0.20; Ru(s) 2.59 -0.27 -0.19; Ru(s) -3.22 -3.53 0.02; Ru(s) -4.49 -1.08 -0.04; Ru(s) 0.15 4.43 -0.10; H(l) -7.09 -0.90 0.95; H(l) -3.27 -8.17 1.03; H(l) -2.56 4.43 0.84"}, "doubts": ["Some of these results are doubtful; see the notes after them."], "notes_on_the_results": {"doubts": ["Ru(PhEt)(chd)* is 0.29 eV higher in rev-vdW-DF2 in the lowest pose found with no bond past the usual limit.", "Ru(PhEt)(chd)* has a ring that lies on the surface, and holds its Ru by only one carbon, so it's well on the way to splitting.", "On PET-MAD 9 of 56 starts of Ru(PhEt)(chd)* broke up, so it may split where it reaches the slab, as most of those starts put it in a ready hole in the layer. Its state is only the lowest that stayed whole.", "Ru(PhEt)(chd)* on the clean face is 0.23 eV higher in rev-vdW-DF2 in the lowest pose found with no bond past the usual limit.", "Ru(PhEt)(chd)* on the clean face has a ring that lies on the slab, and holds its Ru by only one carbon, so it's well on the way to splitting.", "In rev-vdW-DF2 1 of 3 starts of Ru(PhEt)(chd)* on the clean face didn't stay as they were. The lowest of those became Ru(PhEt)* + chd*, 0.43 eV above the given state, which may be short-lived."]}, "run_times": ["a search for a fragment's layers with the learned potential PET-MAD (170 atoms): 4,888 s on 16 vCPUs (AMD EPYC).", "anneals by molecular dynamics, and relaxations with a learned potential, and not DFT (120 atoms): 128 s on one shared H100.", "relaxations with a learned potential, and not DFT, 2 runs (120 to 153 atoms): 1 s each on one shared H100.", "rev-vdW-DF2 relaxation of a slab in our DFT code, 12 runs (120 to 153 atoms): 182 to 1,281 s each on 16 vCPUs (AMD EPYC, Intel Xeon).", "rev-vdW-DF2 single point on a slab in our DFT code, with a search for lower electronic states, 8 runs (120 to 153 atoms): 63 to 977 s each on 16 vCPUs (AMD EPYC, Intel Xeon).", "a search for a fragment's poses with the learned potential PET-MAD (133 atoms): 1,886 s on 16 vCPUs (AMD EPYC).", "a search for a fragment's poses among spectators with the learned potential PET-MAD (153 atoms): 3,061 s on 16 vCPUs (Intel Xeon).", "a search for spectators' places around a held fragment with the learned potential PET-MAD (153 atoms): 328 s on 16 vCPUs (Intel Xeon).", "r²SCAN+rVV10 single point on a slab in our DFT code, with a search for lower electronic states, 4 runs (120 to 153 atoms): 257 to 696 s each on 16 vCPUs (AMD EPYC, Intel Xeon).", "optB88-vdW single point on a slab in our DFT code, with a search for lower electronic states, 4 runs (120 to 153 atoms): 94 to 237 s each on 16 vCPUs (AMD EPYC, Intel Xeon).", "RPBE single point on a slab in our DFT code, with a search for lower electronic states, 4 runs (120 to 153 atoms): 59 to 112 s each on 16 vCPUs (AMD EPYC, Intel Xeon).", "rev-vdW-DF2 force constants of an adsorbate by finite differences in our DFT code, 6 runs (153 atoms): 1,356 to 5,485 s each on 16 vCPUs (AMD EPYC, Intel Xeon).", "rev-vdW-DF2 relaxation with a molecule's height held in our DFT code, with the learned potential PET-MAD choosing the steps, 2 runs (153 atoms): 446 to 1,085 s each on 16 vCPUs (AMD EPYC, Intel Xeon)."]}